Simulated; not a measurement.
{"formula": "Ba2InNbO6", "space_group": "Fm-3m", "property": "Seebeck coefficient against doping and temperature", "of": {"carriers": "electrons"}, "method": {"name": "Boltzmann equation at a constant relaxation time, on r²SCAN's bands with spin–orbit coupling", "program": "The DFT code and BoltzTraP2 26.3.1"}, "notes": ["BoltzTraP2 interpolated the bands from 68 k-points that symmetry leaves distinct, and misses further points near the edges by about 1 meV.", "Each mass is that of one parabolic band with as many electrons and the same conductivity or Seebeck coefficient.", "While one sign of carrier conducts, the coefficient depends on how the relaxation time changes with energy, and not on its length. The second set of values has scattering in proportion to the density of states, which in doped crystals missed measurements by more, nearly always falling short, and sometimes had the wrong sign.", "Doping only moves the Fermi level in the static crystal's bands, which is crude at 10²¹ per cm³. Phonon drag and polarons are left out, and whether the crystal can be so doped or so heated isn't calculated.", "The remaining notes are on the crystal's structure and ground state.", "In a wide-gap oxide of Ti, V, Nb, Ta, Mo or W, the gap in r²SCAN is typically 0 to 15% below the measured edge of absorption, by our tests."], "caution": "Some of these results are doubtful; see the notes after them.", "values": {"net_doping_per_cm3": [1e+18, 1e+19, 1e+20, 1e+21], "seebeck_coefficient_microvolt_per_K": {"300 K": [-732, -534, -338, -156], "600 K": [-808, -610, -412, -216], "900 K": [-850, -651, -453, -256]}, "seebeck_coefficient_with_scattering_by_density_of_states_microvolt_per_K": {"300 K": [-670, -472, -277, -103], "600 K": [-758, -560, -362, -171], "900 K": [-813, -615, -417, -224]}, "conductivity_over_relaxation_time_1e18_per_ohm_m_s": {"300 K": [0.011, 0.11, 1.1, 10], "600 K": [0.0087, 0.087, 0.87, 8.2], "900 K": [0.0068, 0.068, 0.68, 6.5]}, "fermi_level_above_the_conduction_band_bottom_eV": {"300 K": [-0.15, -0.1, -0.03, 0.04], "600 K": [-0.37, -0.25, -0.13, 0.0], "900 K": [-0.61, -0.43, -0.25, -0.07]}, "conductivity_mass_in_electron_masses": {"300 K": [2.6, 2.6, 2.6, 2.7], "600 K": [3.2, 3.2, 3.3, 3.4], "900 K": [4.1, 4.1, 4.2, 4.4]}, "seebeck_mass_in_electron_masses": {"300 K": [6.4, 6.4, 6.4, 6.5], "600 K": [5.7, 5.7, 5.7, 5.5], "900 K": [5.3, 5.3, 5.2, 5.1]}, "highest_power_factor_over_relaxation_time_1e10_W_per_m_K2_s": {"300 K": 25, "600 K": 38, "900 K": 42}, "doping_at_that_power_factor_per_cm3": {"300 K": 1e+21, "600 K": 1e+21, "900 K": 1e+21}, "seebeck_coefficient_at_that_power_factor_microvolt_per_K": {"300 K": -156, "600 K": -216, "900 K": -256}, "gap_of_these_bands_eV": 4.04}, "structure": {"cell": {"a": 8.307}, "sites": [["Ba", "8c", 0.25, 0.25, 0.25], ["In", "4a", 0, 0, 0], ["Nb", "4b", 0.5, 0.5, 0.5], ["O", "24e", 0.2603, 0, 0]], "relaxed_in": "r²SCAN", "starting_structure": "a calculated one from the Materials Project"}, "ground_state": {"method": "r²SCAN", "program": "dft", "energy_above_hull_meV_per_atom": 0, "magnetic_order": "none"}, "notes_on_the_results": {"notes": ["The bands have a gap of 4.04 eV, against a gap of 4.04 eV without spin–orbit coupling.", "Within 0.3 eV of their bottom, the conduction bands have minima at X (3 valleys), at Γ (one valley, 0.10 eV higher) and at Γ (one valley, 0.19 eV higher). Valleys with a barrier of under 15 meV between them count as one.", "The highest power factor is sought among the dopings of 10¹⁷ to 10²¹ per cm³ that give the coefficient the carriers' own sign, and leave the Fermi level within 0.5 eV of the gap. At 300, 600 and 900 K it is still rising at one of those limits."], "on_the_method": {"known_error": "In our only tests with gaps over 1 eV in r²SCAN, on three oxides and TiCoSb, whose gaps reach 2.2 eV, it fell short of all 14 measured coefficients, typically by a third."}}, "run_times": {"this_property": ["r²SCAN+SOC single point with band energies (10 atoms, 4×4×4 k-mesh, bands at 20 k-points): 18 s on 4 vCPUs (AMD EPYC).", "r²SCAN+SOC single point with band energies (10 atoms, 4×4×4 k-mesh, bands at 76 k-points): 16 s on 16 vCPUs (AMD EPYC).", "BoltzTraP2, band interpolation and Boltzmann transport (10 atoms, 13 bands, 68 irreducible k-points): 7 s on 4 vCPUs (Intel Xeon).", "BoltzTraP2, band interpolation and search for valleys (10 atoms, 13 bands, 68 irreducible k-points): 3 s on 4 vCPUs (Intel Xeon).", "Together these used 6.1 vCPU-minutes."]}}